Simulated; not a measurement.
{"formula": "WFe2Ni9", "space_group": "P4/mmm", "property": "relaxed structure and formation energy", "method": {"name": "r²SCAN", "program": "dft", "known_error": "On magnetic metals in our tests, it missed measured formation enthalpies by 0.08 eV per atom and volumes by 2% on average. Its competing phases and elements may have used any of our builds. Put on one zero, their energies agreed within 0.13 meV per atom in nine of ten, but about one magnetic run in fifty ended in another state."}, "notes": ["A learned potential took the relaxation's first steps, and DFT finished it. No distortion of lower symmetry was looked for, except any that an order of spins or orbitals brings, so the crystal may be unstable against one.", "The values with spin–orbit coupling rest on a further run, with no atom moved and the spins started along c. All the others leave it out.", "The hull is built from a list of measured and predicted phases of these elements, in the same method. Most of those were relaxed by a learned potential and then loosely by DFT, which in a few left the potential's cell as it was.", "In our tests the cohesive energies of 22 transition metals missed by 0.4 eV per atom on average, and a compound carries its elements' errors in proportion.", "The states at the Fermi level are averaged over about 0.1 eV.", "A label such as Ni1 counts that element's sites, in the structure's order.", "The formation energy is relative to bcc W, ferromagnetic bcc Fe and ferromagnetic fcc Ni.", "Our list of phases has no other structure of this formula, so none was compared.", "r²SCAN puts the magnetic metals Cr, Fe and Co too low in energy beside many of their compounds, so one that has been made can seem unstable, most of all where that element is among its competing phases. In our tests, the formation energies of CoSb, Co₂P, Zr₂Co, HfCo₂, FeGe, FeSi and Cr₃Si lay about 0.1 to 0.2 eV per atom above measured ones, but those of Pt's alloys with Cr or Fe (CrPt₃, FePt, FePt₃ and Fe₃Pt) lay about as far below.", "r²SCAN can give a metal moments that are too large, or that the real one lacks, and can choose the wrong order."], "caution": "Some of these results are doubtful; see the notes after them.", "values": {"formation_energy_eV_per_atom": -0.066, "energy_above_hull_meV_per_atom": 43, "cohesive_energy_eV_per_atom": 5.0, "band_gap_eV": 0.0, "states_at_fermi_level_per_eV_per_atom": 0.5, "unenhanced_sommerfeld_coefficient_mJ_per_K2_per_mol_of_atoms": 1.18, "density_g_per_cm3": 10.24, "volume_Å3_per_atom": 11.13, "magnetic_order": "antiferromagnetic", "kind_of_order_is_decided_in_this_method": false, "net_moment_μB_per_formula_unit": 0.0, "formation_energy_with_spin_orbit_eV_per_atom": -0.065, "band_gap_with_spin_orbit_eV": 0.0, "states_at_fermi_level_with_spin_orbit_per_eV_per_atom": 0.52, "dimensions_of_bonding": 3, "is_polar": false, "nearest_neighbours_Å": {"Fe–Ni": 2.46, "Ni–Ni": 2.49, "W–Ni": 2.51}, "neighbours": {"W": "12 Ni (4 at 2.51 and 8 at 2.52 Å) [cuboctahedron]", "Fe": "12 Ni (4 at 2.46, 4 at 2.51 and 4 at 2.53 Å) [cuboctahedron]", "Ni1": "4 W at 2.51 Å and 8 Ni at 2.52 Å [cuboctahedron]", "Ni2": "4 Fe at 2.46 Å and 8 Ni (4 at 2.49 and 4 at 2.51 Å) [cuboctahedron]", "Ni3": "8 Ni (4 at 2.49 and 4 at 2.50 Å) and 4 Fe at 2.51 Å [cuboctahedron]", "Ni4": "8 Ni (2 at 2.50, 4 at 2.51 and 2 at 2.52 Å), 2 W at 2.52 Å and 2 Fe at 2.53 Å [cuboctahedron]"}, "shortest_distances_of_other_pairs_Å": {"Fe–Fe": 3.4, "W–W": 3.55, "W–Fe": 3.6}, "lowest_mixture_of_other_formulas": [{"formula": "FeNi3", "space_group": "Pm-3m", "share_of_atoms": 0.667, "formation_energy_eV_per_atom": -0.13, "structure_is_from": "the Materials Project"}, {"formula": "WNi3", "space_group": "Pmmn", "share_of_atoms": 0.333, "formation_energy_eV_per_atom": -0.068, "structure_is_by_analogy": true}], "energy_above_that_mixture_meV_per_atom": 43}, "structure": {"cell": {"a": 3.548, "c": 10.606}, "sites": [["W", "1a", 0, 0, 0], ["Fe", "2g", 0, 0, 0.3395], ["Ni", "1c", 0.5, 0.5, 0], ["Ni", "2e", 0, 0.5, 0.5], ["Ni", "2h", 0.5, 0.5, 0.3346], ["Ni", "4i", 0, 0.5, 0.1688]], "relaxed_in": "r²SCAN", "before_relaxation": {"source": "a calculated one from the Alexandria database", "space_group": "P4/mmm", "cell": {"a": 3.581, "c": 10.72}, "sites": [["W", "1a", 0, 0, 0], ["Fe", "2g", 0, 0, 0.3397], ["Ni", "1c", 0.5, 0.5, 0], ["Ni", "2e", 0, 0.5, 0.5], ["Ni", "2h", 0.5, 0.5, 0.3348], ["Ni", "4i", 0, 0.5, 0.1687]]}}, "notes_on_the_results": {"notes": ["The magnetic order is undecided, since the lowest states are too close to rank with confidence."]}, "run_times": {"relaxation_and_ground_state": ["The learned potential PET-OMat, first guess at the structure, which DFT may not use (12 atoms): 15 s on 4 vCPUs (AMD EPYC).", "r²SCAN single point, 7 runs (12 atoms): from 14 s (324 k-points, light settings) to 32 s (324 k-points, spin-polarised, light settings) on 4 vCPUs (AMD EPYC), summing to 2.8 min.", "r²SCAN single point, 14 runs (spin-polarised): from 11 s (24 atoms, 162 k-points, light settings) to 62 s (48 atoms, 96 k-points, light settings) on 16 vCPUs (AMD EPYC), summing to 4.9 min.", "r²SCAN relaxation, 2 runs (spin-polarised): 16 s (12 atoms, 288 k-points, 7 steps) and 76 s (24 atoms, 392 k-points, 4 steps) on 16 vCPUs (AMD EPYC).", "r²SCAN single point with band energies (24 atoms, 392 k-points, bands at 100 k-points, spin-polarised): 67 s on 16 vCPUs (AMD EPYC).", "r²SCAN single point with density of states (24 atoms, 98 k-points, 784-point k-mesh for the density of states, spin-polarised): 38 s on 16 vCPUs (AMD EPYC).", "r²SCAN+SOC single point with density of states (24 atoms, 98 k-points, 784-point k-mesh for the density of states): 2.2 min on 16 vCPUs (AMD EPYC).", "Together these used 3.0 vCPU-hours."]}}